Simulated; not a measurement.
{"what": "The passage of one Al atom through monolayer GaS with one S vacancy in the upper face.", "series": ["Metals through monolayer GaS with one S vacancy in the upper face (the metal changes)", "Al through openings in monolayer GaS (the opening changes)", "Al through sheets with one chalcogen vacancy in the upper face (the sheet changes)"], "method": "Plane-wave PAW DFT in our DFT code, with a smooth cutoff about 360 eV, Gaussian smearing of 0.01 eV, a dipole correction and a search for lower electronic states at each minimum and top. Structures, and every value that names no other method, are from r²SCAN+rVV10 on Γ alone, at its own lattice constant. The values of HSE06+rVV10, rev-vdW-DF2, RPBE are single points at those structures, and not their own minima or saddles. HSE06's rVV10 has our DFT code's own fitted damping. RPBE has no dispersion. Each value under energies includes the change that r²SCAN+rVV10 gave on a Γ-centred 3×3 k-mesh. The periodic cell is neutral, with one guest, and the sheet free-standing, with no substrate, metal film or field. Energies are static, with no zero-point or thermal terms, and with collinear spin and no spin–orbit coupling.", "search": "The learned potential PET-MAD-S 1.6 proposed the structures: it dropped the atom on up to ten spots of each face (or of one, where they're alike) and put it at 16 random places in the sheet, all within 2.7 Å of the defect's middle, and relaxed 7 ways through, of which 2 had their minima relaxed in DFT. The minima and tops given here were then relaxed in r²SCAN+rVV10, with every atom free and the cell fixed, the tops by a climbing elastic band. The atom was also dropped into the widest channel in r²SCAN+rVV10 itself. The path is the lowest over all those hops, which may be joined through copies by symmetry. Hops that looked far lower than the highest weren't climbed. No path was tried on which the atom stays behind in place of one of the sheet's, so a lower route may exist.", "lab_check": "The barriers are unchecked, as we found no measured one for a metal's passage through a known opening. Against related measurements, mostly on supported sheets or bulk crystals, r²SCAN+rVV10 missed two of our marks. Taking a top under the free atom's energy plus 0.3 eV as passable, it gave 4 of 5 reported outcomes (3 of them inferred with DFT's help), but not the only one that was blocked, Au at bilayer silica. For K on graphene it gave a binding 46% (0.46 eV) stronger, and a height just over 7% lower, than those on graphite, against marks of 25% and 7%. It met our marks on 6 bond lengths in graphene's holes (1.2% off on average; 4 are EXAFS fits of N-doped carbon powders) and on adatoms' sites and magnetism (5 of 6 right, but not Co's site).", "known_errors": "The search can miss a lower path or minimum. A second one, with other random starts and twice the effort, moved 5 of 58 random cases' barriers by over 0.1 eV: one down by 0.4 eV (53%), and four up by 8 to 14%. Another learned potential led DFT to a barrier over 0.1 eV lower in 2 of 27 (by 4 to 5%), and to such a deeper minimum in 1 of 28 (by 7% of its binding). Cells about twice as large moved 10 barriers by 0.05 eV on average (1.5% of their mean, but 45% of the smallest), and their binding energies by up to 7%, though the cases that depend most on the k-mesh weren't among them. In 4 cases VASP, on the same structures, differed by up to 0.02 eV in the barrier (at most 8%) and up to 0.13 eV in the binding energy (29% of that one).", "definitions": "A minimum counts if the guest has pulled none of the sheet's atoms from its place and lies within 3.5 Å of the defect's axis, or else only where no other was found. A landing is the lowest such one that an atom dropped from that side relaxed into, which can lie within the sheet, or at which the proposed paths stopped at over 2.8 Å from the middle on that side, if the way from there has the same top. A barrier is the path's top over that landing, so it leaves out the energy to get away again afterwards. The binding energy is the free atom's and the empty sheet's, less that of the deepest minimum that counts, which needn't lie on the path. A height is over the sheet's middle plane, as that lies about the atom. The solid metal is fcc Al. An atom is out of its place if it has lost over half of its bonds or, except at a landing, if the guest has taken its site. Such exchanges weren't searched for, and can lie much deeper.", "empty_sheet": {"cell": "Ga32S31", "unstrained_lattice_constant_A": 3.577, "faces_are_alike": false, "widest_straight_channel_radius_to_the_nuclei_A": 1.96, "cell_moment_muB": {"r²SCAN+rVV10": 0.0, "HSE06+rVV10": 0.0, "rev-vdW-DF2": 0.0, "RPBE": 0.0}, "highest_filled_and_lowest_empty_level_from_the_upper_vacuum_eV": {"r²SCAN+rVV10": [-6.12, -4.05], "HSE06+rVV10": [-6.36, -3.89]}, "about": "This is the lowest form that was found from starts near the plain cut. One whose atoms have hopped to other sites could be lower.", "largest_move_as_the_opening_relaxed_A": 0.27}, "free_atom_moment_muB": {"r²SCAN+rVV10": 1.0, "HSE06+rVV10": 1.0, "rev-vdW-DF2": 1.0, "RPBE": 1.0}, "outcome": "A trap lies on the path, out of which the atom has to climb about 3.0 eV in r²SCAN+rVV10, more than the barrier from above. On the way from below the atom meets a trap, out of which it has to climb about 2.6 eV in r²SCAN+rVV10, more than the barrier from that side.", "energies": {"barrier_from_above_eV": {"r²SCAN+rVV10": 1.68, "HSE06+rVV10": 1.83, "rev-vdW-DF2": 1.62, "RPBE": 1.54}, "barrier_from_below_eV": {"r²SCAN+rVV10": 1.44, "HSE06+rVV10": 1.61, "rev-vdW-DF2": 1.52, "RPBE": 1.42}, "binding_energy_eV": {"r²SCAN+rVV10": 2.3, "HSE06+rVV10": 2.31, "rev-vdW-DF2": 1.77, "RPBE": 1.26}, "top_over_the_free_atom_eV": {"r²SCAN+rVV10": -0.22, "HSE06+rVV10": -0.11, "rev-vdW-DF2": -0.22, "RPBE": 0.13}, "top_over_the_deepest_minimum_eV": {"r²SCAN+rVV10": 2.08, "HSE06+rVV10": 2.2, "rev-vdW-DF2": 1.55, "RPBE": 1.39}, "deepest_minimum_over_the_solid_metal_eV": {"r²SCAN+rVV10": 1.43}, "top_over_the_solid_metal_eV": {"r²SCAN+rVV10": 3.51}, "deepest_minimum_over_an_adatom_on_the_perfect_sheet_eV": {"r²SCAN+rVV10": -1.5, "HSE06+rVV10": -1.42, "rev-vdW-DF2": -0.77, "RPBE": -0.67}, "top_over_an_adatom_on_the_perfect_sheet_eV": {"r²SCAN+rVV10": 0.58, "HSE06+rVV10": 0.78, "rev-vdW-DF2": 0.78, "RPBE": 0.72}}, "landing_from_above": {"height_A": 3.75, "nearest_neighbours_A": {"S": [2.5]}, "guest_hirshfeld_moment_muB": 0.06, "guest_bader_charge_e": 0.78, "largest_move_of_a_sheet_atom_A": 0.58, "cell_moment_muB": {"r²SCAN+rVV10": 1.0, "HSE06+rVV10": 1.0, "rev-vdW-DF2": 1.0, "RPBE": 1.0}, "highest_filled_and_lowest_empty_level_from_the_upper_vacuum_eV": {"r²SCAN+rVV10": [-5.02, -4.42], "HSE06+rVV10": [-5.18, -4.3]}}, "landing_from_below": {"height_A": -4.14, "nearest_neighbours_A": {"S": [2.65, 2.74, 2.79]}, "guest_hirshfeld_moment_muB": 0.0, "guest_bader_charge_e": 0.89, "largest_move_of_a_sheet_atom_A": 0.43, "cell_moment_muB": {"r²SCAN+rVV10": 1.0, "HSE06+rVV10": 1.0, "rev-vdW-DF2": 1.0, "RPBE": 1.0}, "highest_filled_and_lowest_empty_level_from_the_upper_vacuum_eV": {"r²SCAN+rVV10": [-5.07, -4.46], "HSE06+rVV10": [-5.23, -4.35]}}, "deepest_minimum": {"nearest_neighbours_A": {"Ga": [2.39, 2.39, 2.45], "S": [2.4]}, "guest_hirshfeld_moment_muB": 0.18, "guest_bader_charge_e": 1.75, "largest_move_of_a_sheet_atom_A": 0.96, "cell_moment_muB": {"r²SCAN+rVV10": 1.0, "HSE06+rVV10": 1.0, "rev-vdW-DF2": 1.0, "RPBE": 1.0}, "highest_filled_and_lowest_empty_level_from_the_upper_vacuum_eV": {"r²SCAN+rVV10": [-5.33, -4.81], "HSE06+rVV10": [-5.56, -4.72]}}, "top_of_the_path": {"height_A": -2.6, "nearest_neighbours_A": {"S": [2.13, 2.14, 2.28]}, "guest_hirshfeld_moment_muB": 0.08, "guest_bader_charge_e": 2.24, "sheet_bonds_opened": ["Ga–S from 2.33 to 4.05 Å", "Ga–S from 2.33 to 3.27 Å"], "sheet_bonds_made": ["Ga–Ga from 3.12 to 2.61 Å", "Ga–Ga from 3.62 to 2.50 Å"], "largest_move_of_a_sheet_atom_A": 1.14, "cell_moment_muB": {"r²SCAN+rVV10": 1.0, "HSE06+rVV10": 1.0, "rev-vdW-DF2": 1.0, "RPBE": 1.0}, "highest_filled_and_lowest_empty_level_from_the_upper_vacuum_eV": {"r²SCAN+rVV10": [-5.14, -4.61], "HSE06+rVV10": [-5.28, -4.52]}, "energy_of_bending_the_sheet_alone_eV": 5.56}, "lower_minimum_with_an_atom_of_the_sheet_out_of_its_place": {"under_the_deepest_that_counts_eV": 1.11, "height_A": -1.43, "from_the_axis_A": 2.12, "nearest_neighbours_A": {"S": [2.27, 2.27, 2.27], "Ga": [2.51]}, "sheet_bonds_opened": ["Ga–S from 2.33 to 4.03 Å", "Ga–S from 2.36 to 3.70 Å", "Ga–S from 2.36 to 3.70 Å", "Ga–S from 2.33 to 3.95 Å", "Ga–S from 2.33 to 3.96 Å"], "sheet_bonds_made": ["Ga–Ga from 3.12 to 2.34 Å", "Ga–Ga from 3.12 to 2.35 Å", "Ga–S from 4.07 to 2.31 Å", "Ga–S from 4.07 to 2.32 Å"]}, "path": {"about": "From above to below, in r²SCAN+rVV10, without the finer mesh. Energies count from the landing from above, and the images' include the smearing's entropy.", "steps": [{"minimum_eV": 0.0, "height_A": 3.75, "nearest_neighbours_A": {"S": [2.5]}}, {"hop": "climbed", "top_eV": 0.05, "images_height_A": [3.75, 3.64, 3.56, 3.58, 3.53], "images_eV": [0.0, 0.05, 0.02, 0.04, 0.01], "images_cell_moment_muB": [1.0, 1.0, 1.0, 1.0, 1.0]}, {"minimum_eV": 0.01, "height_A": 3.53, "nearest_neighbours_A": {"Ga": [2.83, 3.03, 3.04]}}, {"hop": "climbed", "top_eV": 0.21, "images_height_A": [3.53, 3.07, 2.67, 2.02, 1.27, 0.42], "images_eV": [0.01, 0.06, 0.21, -0.12, -0.11, -0.33], "images_cell_moment_muB": [1.0, 1.0, 1.0, 1.0, 1.0, 1.0]}, {"minimum_eV": -0.33, "nearest_neighbours_A": {"Ga": [2.39, 2.39, 2.45], "S": [2.4]}}, {"hop": "climbed", "top_eV": 1.21, "images_height_A": [0.42, 0.06, -0.54, -0.93, -1.47, -1.47, -1.43, -1.41, -1.57], "images_eV": [-0.33, 0.53, 1.21, 0.83, -1.05, -1.36, -1.27, -1.12, -0.26], "images_cell_moment_muB": [1.0, 1.0, 1.0, 1.0, 1.0, 1.0, 1.0, 1.0, 1.0], "its_dips_relaxed": [{"minimum_eV": -1.44, "height_A": -1.43, "nearest_neighbours_A": {"S": [2.27, 2.27, 2.27], "Ga": [2.51]}}]}, {"minimum_eV": -0.26, "height_A": -1.57, "nearest_neighbours_A": {"S": [2.28, 2.28, 2.29], "Ga": [2.48]}}, {"hop": "climbed", "top_eV": 1.56, "images_height_A": [-1.57, -1.38, -1.34, -1.41, -2.58, -2.42, -2.6, -3.67, -4.14], "images_eV": [-0.26, -1.16, -0.86, -1.16, 1.02, 1.15, 1.56, 0.98, 0.2], "images_cell_moment_muB": [1.0, 1.0, 1.0, 1.0, 1.0, 1.0, 1.0, 1.0, 1.0], "its_dips_relaxed": [{"minimum_eV": -1.18, "height_A": -1.36, "nearest_neighbours_A": {"S": [2.28, 2.29, 2.29], "Ga": [2.51]}}, {"minimum_eV": -1.17, "height_A": -1.38, "nearest_neighbours_A": {"S": [2.29, 2.29, 2.29], "Ga": [2.49]}}]}, {"minimum_eV": 0.2, "height_A": -4.14, "nearest_neighbours_A": {"S": [2.65, 2.74, 2.79]}}], "crosses_this_far_from_the_axis_A": 0.3}, "structures": {"about": "Cartesian positions in Å, from r²SCAN+rVV10, of the guest and of 24 of the sheet's atoms about its way.", "cell": [[14.308, 0.0, 0.0], [-7.154, 12.391, 0.0], [0.0, 0.0, 19.0]], "empty": ["Ga -1.56 0.90 1.17", "Ga -1.74 1.00 -1.29", "S 0.00 0.00 -2.47", "S -1.74 2.99 2.26", "S -1.79 3.10 -2.29", "Ga 0.00 -1.80 1.17", "Ga 0.00 -2.01 -1.29", "S 1.72 -3.00 2.26", "S 1.79 -3.10 -2.29", "Ga 1.56 0.90 1.17", "Ga 1.74 1.00 -1.29", "S 3.46 0.01 2.26", "S 3.58 0.00 -2.29", "Ga 0.00 4.12 1.22", "S 1.74 2.99 2.26", "S 1.79 3.10 -2.29", "Ga 3.57 -2.06 1.22", "Ga 3.59 -2.07 -1.22", "S -3.46 0.01 2.26", "S -3.58 0.00 -2.29", "Ga -3.57 -2.06 1.22", "Ga -3.59 -2.07 -1.22", "S -1.72 -3.00 2.26", "S -1.79 -3.10 -2.29"], "landing_from_above": ["Al -1.64 -0.70 3.71", "Ga -0.99 0.78 1.16", "Ga -1.67 0.97 -1.19", "S 0.06 -0.01 -2.45", "S -1.68 2.91 2.26", "S -1.77 3.07 -2.24", "Ga -0.14 -1.85 1.15", "Ga 0.00 -2.02 -1.31", "S 1.65 -2.98 2.24", "S 1.79 -3.12 -2.30", "Ga 1.63 1.14 1.11", "Ga 1.82 1.05 -1.35", "S 3.41 0.06 2.24", "S 3.63 -0.01 -2.37", "Ga 0.00 4.13 1.25", "S 1.82 3.14 2.30", "S 1.80 3.16 -2.35", "Ga 3.49 -2.01 1.20", "Ga 3.57 -2.05 -1.24", "S -3.52 -0.03 2.20", "S -3.55 0.01 -2.22", "Ga -3.66 -2.10 1.19", "Ga -3.60 -2.09 -1.24", "S -1.83 -3.07 2.28", "S -1.81 -3.10 -2.32"], "landing_from_below": ["Al -1.80 -0.95 -4.11", "Ga -1.21 0.70 1.30", "Ga -1.66 1.02 -1.10", "S 0.03 -0.04 -2.41", "S -1.70 2.96 2.26", "S -1.76 3.06 -2.25", "Ga -0.20 -1.83 1.25", "Ga 0.03 -2.08 -1.19", "S 1.66 -2.98 2.24", "S 1.79 -3.12 -2.34", "Ga 1.51 1.10 1.19", "Ga 1.86 1.08 -1.28", "S 3.41 0.06 2.21", "S 3.61 0.00 -2.37", "Ga -0.01 4.14 1.24", "S 1.80 3.14 2.28", "S 1.79 3.14 -2.37", "Ga 3.48 -2.01 1.19", "Ga 3.57 -2.05 -1.25", "S -3.44 -0.01 2.27", "S -3.52 -0.02 -2.19", "Ga -3.61 -2.08 1.32", "Ga -3.61 -2.11 -1.12", "S -1.83 -3.13 2.33", "S -1.82 -3.08 -2.30"], "deepest_minimum": ["Al 0.00 0.00 0.89", "Ga -2.00 1.25 1.28", "Ga -2.17 1.24 -1.16", "S -0.06 -0.04 -1.51", "S -1.84 3.24 2.40", "S -1.79 3.16 -2.41", "Ga 0.08 -2.36 1.28", "Ga 0.00 -2.51 -1.16", "S 1.88 -3.22 2.40", "S 1.85 -3.13 -2.42", "Ga 2.09 1.21 1.30", "Ga 1.98 1.14 -1.17", "S 3.67 -0.02 2.39", "S 3.58 -0.03 -2.33", "Ga -0.01 4.11 1.25", "S 1.82 3.19 2.39", "S 1.76 3.11 -2.33", "Ga 3.55 -2.07 1.25", "Ga 3.54 -2.08 -1.21", "S -3.63 0.01 2.35", "S -3.64 -0.03 -2.43", "Ga -3.51 -2.03 1.21", "Ga -3.54 -2.05 -1.26", "S -1.81 -3.16 2.35", "S -1.85 -3.14 -2.43"], "top_of_the_path": ["Al -1.43 -0.93 -2.76", "Ga -1.12 0.77 1.24", "Ga -1.53 1.34 -1.13", "S 0.06 0.61 -2.92", "S -1.70 3.00 2.27", "S -1.77 3.29 -2.27", "Ga -0.30 -1.90 1.06", "Ga -0.48 -3.04 -1.22", "S 1.58 -3.01 2.10", "S 1.65 -3.19 -2.29", "Ga 1.47 1.07 1.18", "Ga 1.81 1.09 -1.31", "S 3.37 0.03 2.20", "S 3.57 0.00 -2.37", "Ga 0.00 4.19 1.28", "S 1.79 3.11 2.27", "S 1.88 3.26 -2.23", "Ga 3.44 -2.03 1.15", "Ga 3.44 -2.06 -1.27", "S -3.32 -0.08 2.06", "S -3.41 0.05 -2.22", "Ga -3.52 -2.19 1.16", "Ga -3.61 -2.20 -1.34", "S -1.83 -3.20 2.33", "S -2.06 -2.93 -3.14"]}, "run_times": ["relaxation with r²SCAN+rVV10 in our DFT code (4 atoms): 8 s on 8 vCPUs (AMD EPYC).", "starting structures, relaxed by the learned potential PET-MAD-S 1.6 (63 atoms): 28 s on 4 vCPUs (AMD EPYC).", "r²SCAN+rVV10 relaxations in our DFT code, with searches for lower electronic states, 30 runs (63 to 64 atoms): 27 to 153 s each on 16 vCPUs (AMD EPYC, Intel Xeon).", "a search for resting places and paths, by the learned potential PET-MAD-S 1.6 (64 atoms): 2,224 s on 8 vCPUs (AMD EPYC).", "r²SCAN+rVV10 climbing elastic band in our DFT code, with a search for lower electronic states at its top, 6 runs (64 atoms): 706 to 1,438 s each on 16 vCPUs (AMD EPYC, Intel Xeon).", "single points in our DFT code, with searches for lower electronic states, by r²SCAN+rVV10, rev-vdW-DF2, RPBE, 6 runs (1 to 64 atoms): 187 to 887 s each on 16 vCPUs (AMD EPYC, Intel Xeon).", "HSE06+rVV10 single point in our DFT code, started from r²SCAN+rVV10's, with searches for lower electronic states, 6 runs (1 to 64 atoms): 15 to 39 s each on one H200.", "single points in our DFT code, with searches for lower electronic states, by r²SCAN+rVV10 (63 atoms): 73 s on 16 vCPUs (AMD EPYC).", "r²SCAN+rVV10 relaxation of the solid metal in our DFT code (1 atoms): 15 s on 8 vCPUs (AMD EPYC)."]}